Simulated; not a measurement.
{"formula": "BaMgH4", "space_group": "Cmcm", "property": "orbital make-up of the electronic states", "method": {"name": "r²SCAN, with Löwdin's projections of the states", "program": "our DFT code", "known_error": "In our tests on 61 crystals, our DFT code and VASP agreed within 0.05 eV on a centre and 1 point on a share nine times in ten, but another choice of orbitals often changes a share by 10 to 60% of itself, and typically moves a centre by 0.1 eV, or by 0.3 for an early metal's d and 0.7 for a metal's p."}, "notes": ["Our DFT code projects the states on free atoms' orbitals, made orthogonal by Löwdin's method, and our own script averages over energy, so counts and shares are approximate.", "A shell's centre is the mean energy of the middle 80% of its filled states, over all its element's atoms, and its marks are the means around their 10% and 90% points. Its count includes its share of the bonds, so a formally empty shell has one too.", "Energies are from the valence-band top, and states are counted down to −12 eV, or −17 for Ba 5p. A shell may have gaps between its marks, so its centre is a mean and needn't be a level. Weight in a distant band can pull a mark far out, and the centre too.", "The shares of the highest filled and the lowest empty state are means over any states that are degenerate with them. Those within 0.3 eV can differ, since a flatter band nearby can outweigh that state.", "The rest of the states lies in shells that aren't named, such as most elements' outer s, or in no orbital, as between the atoms. Most metals' empty p shells aren't projected on, so their neighbours' counts and shares take in part of that weight.", "The empty d shell of Ba is projected on for the shares, and not for the counts.", "The d shell of Ba is wide enough to take in part of the neighbours' states, so its weight in the filled states can be too high.", "These states are calculated without spin–orbit coupling, which would split Ba 5p.", "The remaining notes are on the crystal's structure and ground state.", "The gap in r²SCAN is typically 20 to 30% too narrow, by our tests."], "values": {"filled_shells": {"Ba 5p": {"electrons_per_atom": 6.0, "centre_eV": -12.37, "lower_mark_eV": -12.6, "upper_mark_eV": -11.8}, "H 1s": {"electrons_per_atom": 1.6, "centre_eV": -2.42, "lower_mark_eV": -4.4, "upper_mark_eV": -1.2}}, "shares_within_0.3_eV_of_the_valence_band_top_percent": {"H 1s": 91, "Ba 5d": 5, "the rest": 3}, "shares_within_0.3_eV_of_the_conduction_band_bottom_percent": {"Ba 5d": 77, "H 1s": 5, "the rest": 18}, "shares_of_the_highest_filled_state_percent": {"H 1s": 95, "Ba 5d": 1, "the rest": 3}, "shares_of_the_lowest_empty_state_percent": {"Ba 5d": 73, "H 1s": 5, "the rest": 22}}, "structure": {"cell": {"a": 4.17, "b": 13.681, "c": 5.68}, "sites": [["Ba", "4c", 0, 0.3629, 0.25], ["Mg", "4c", 0, 0.0961, 0.25], ["H", "4a", 0, 0, 0], ["H", "4c", 0, 0.5836, 0.25], ["H", "8f", 0, 0.1891, 0.0083]], "relaxed_in": "r²SCAN", "starting_structure": "a calculated one from the Materials Project"}, "ground_state": {"method": "r²SCAN", "program": "our DFT code", "energy_above_hull_meV_per_atom": 5, "magnetic_order": "none"}, "notes_on_the_results": {"notes": ["The highest energy at which Ba 5p holds most of the states is −12.06 eV, and the next band begins 5.90 eV above that."]}, "run_times": {"this_property": ["Our DFT code, r²SCAN single point with density of states, 2 runs (12 atoms, 245 k-points, 1,960-point k-mesh for the density of states): 13 s each on 16 vCPUs (AMD EPYC).", "Of these, the runs added for the analysis of the shells (methods run: r²SCAN) used 3.5 vCPU-minutes.", "Of these, the runs added for the analysis of the band edges (methods run: r²SCAN) used 3.5 vCPU-minutes.", "A calculation may also rest on runs that weren't added for it."]}}